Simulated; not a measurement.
{"formula": "Sc2TiCo5B2", "space_group": "P4/mbm", "property": "a calculation that gave no result", "of": {"calculation": "a calculation of field gradients", "settings": {"element": "B", "spin_orbit": false}}, "method": {"name": "a calculation of field gradients, for the crystal as relaxed in r²SCAN", "program": "dft"}, "notes": ["The remaining notes are on the crystal's structure and ground state.", "r²SCAN puts the magnetic metals Cr, Fe and Co too low in energy beside many of their compounds, so one that has been made can seem unstable, most of all where that element is among its competing phases.", "r²SCAN can give a metal moments that are too large, or that the real one lacks, and can choose the wrong order."], "structure": {"cell": {"a": 8.77, "c": 2.964}, "sites": [["Sc", "4g", 0.1756, 0.6756, 0], ["Ti", "2a", 0, 0, 0], ["Co", "2c", 0, 0.5, 0.5], ["Co", "8j", 0.069, 0.2234, 0.5], ["B", "4g", 0.3804, 0.8804, 0]], "relaxed_in": "r²SCAN", "starting_structure": "a calculated one from the Alexandria database"}, "ground_state": {"method": "r²SCAN", "program": "dft", "energy_above_hull_meV_per_atom": 28, "magnetic_order": "ferrimagnetic", "kind_of_order_is_decided_in_this_method": false}, "notes_on_the_results": {"notes": ["The electrons settled in another state when they were calculated again."]}, "run_times": {"this_calculation": ["r²SCAN single point with electric field gradients, 4 runs (20 atoms, spin-polarised): from 3.8 min (384 k-points) to 13 min (750 k-points) on 16 vCPUs (AMD EPYC), summing to 28 min."]}}